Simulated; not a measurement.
{"formula": "Zr0.875Mn0.125O2", "space_group": "P2_1/c", "property": "random alloy", "of": {"alloy": "Zr1-xMnxO2", "x": 0.125}, "method": {"name": "r²SCAN on a special quasirandom cell of 48 atoms, at 0 K and without the entropy of mixing; the gap is HSE06's without spin–orbit coupling, from that cell's highest filled level to its lowest empty one", "program": "The DFT code, and icet 4.0 for the arrangement", "known_error": "In our tests on 44 magnetic insulators of 3d metals, HSE06 missed the measured gap, mostly an edge of absorption, by 0.7 eV on average, and was usually too wide."}, "notes": ["The gap is that of one small arrangement, whose outermost levels may lie on a few atoms, so it can differ in a larger cell.", "In our tests two codes' mixing energies differed by up to 1.3 meV per atom, which here would be 0.04 eV in the interaction parameter.", "Without a U, r²SCAN's gap in a compound with moments on an open d shell can be several times too narrow, or missing.", "r²SCAN can choose the wrong magnetic order for an end member, or give one to a crystal that really has none.", "The cell holds only 2 Mn atoms, so it is a rough stand-in for a random alloy.", "The distances are means over each shared site's 7 nearest atoms."], "structure": {"cell": {"a": 5.106, "b": 5.122, "c": 5.346, "beta": 98.15}, "sites": [[{"Zr": 0.875, "Mn": 0.125}, "4e", 0.2271, 0.0373, 0.2955], ["O", "4e", 0.0548, 0.7479, 0.5383], ["O", "4e", 0.4335, 0.1842, 0.639]], "relaxed_in": "r²SCAN", "starting_structure": "one between the relaxed ZrO2 and MnO2, both begun in the structure of ZrO2, which is a measured one from the Crystallography Open Database"}, "values": {"band_gap_eV": 3.01, "mixing_energy_meV_per_atom": 40.6, "interaction_parameter_eV_per_shared_site": 1.113, "formation_energy_eV_per_atom": -3.483, "net_spin_moment_μB_per_atom": 0.0, "mean_sizes_of_spin_moments_in_atomic_spheres_μB": {"Mn": 2.52}, "density_g_per_cm3": 5.7, "volume_Å3_per_atom": 11.53, "volume_above_vegards_law_percent": 0.7, "mean_nearest_neighbour_distances_Å": {"Zr–O": 2.16, "Mn–O": 2.1}}, "ground_state": {"method": "r²SCAN", "program": "dft", "energy_above_hull_meV_per_atom": 43}, "notes_on_the_results": {"notes": ["MnO2 relaxes far from this structure, into space group Pbcn, and the mixing energy and Vegard's law are taken from that form.", "The cell's spins were started in the antiferromagnetic order that was found for MnO2. No other start was tried, so a lower state may exist, and a real alloy's spins may be disordered. The mixing energy is taken from each end member's own lowest state, which for ZrO2 has no moments.", "The structure is the supercell's average, in ZrO2's symmetry, and the atoms lie up to 0.41 Å from its sites. A learned potential took the relaxation's first steps, and DFT finished it.", "The formation energy is relative to ω-Zr (lower in r²SCAN than its usual form), antiferromagnetic δ-Mn (lower in r²SCAN than its usual form) and O₂ molecules."]}, "run_times": {"this_property": ["r²SCAN single point, 2 runs (12 atoms): 11 s (72 k-points, spin-polarised) and 20 s (280 k-points) on 4 vCPUs (Intel Xeon).", "r²SCAN relaxation (12 atoms, 72 k-points, 5 steps): 11 s on 4 vCPUs (Intel Xeon).", "r²SCAN single point with band energies (12 atoms, 72 k-points, bands at 148 k-points): 6 s on 16 vCPUs (Intel Xeon).", "r²SCAN single point with band energies, 2 runs (12 atoms, 72 k-points): 5 s (bands at 31 k-points) and 10 s (bands at 10 k-points) on 4 vCPUs (Intel Xeon).", "The learned potential PET-OMat, first guess at the structure, which DFT may not use (12 atoms): 11 s on 4 vCPUs (AMD EPYC).", "r²SCAN single point, 19 runs: from 6 s (12 atoms, 120 k-points, light settings) to 21 s (24 atoms, 64 k-points, spin-polarised, light settings) on 4 vCPUs (AMD EPYC), summing to 4.3 min.", "r²SCAN single point, 14 runs (spin-polarised): from 6 s (24 atoms, 54 k-points, light settings) to 1.7 min (48 atoms, 80 k-points) on 16 vCPUs (AMD EPYC), summing to 3.6 min.", "r²SCAN relaxation, 11 runs (spin-polarised): from 7 s (12 atoms, 90 k-points, 2 steps) to 1.7 min (48 atoms, 36 k-points, 6 steps) on 16 vCPUs (AMD EPYC), summing to 4.0 min.", "r²SCAN single point with band energies, 9 runs (spin-polarised): from 8 s (12 atoms, 392 k-points, bands at 10 k-points) to 3.0 min (48 atoms, 80 k-points, bands at 98 k-points) on 16 vCPUs (AMD EPYC), summing to 9.3 min.", "The learned potential PET-OMat, relaxations of the shaken end members, with the choice of their supercell (48 atoms): 29 s on 4 vCPUs (AMD EPYC).", "icet and the learned potential PET-OMat, search for a special quasirandom structure, and its relaxation to start DFT from (48 atoms): 40 s on 4 vCPUs (AMD EPYC).", "HSE06 single point with band energies (48 atoms, 18 k-points, bands at 2 k-points, spin-polarised): 1.9 min on 32 vCPUs (AMD EPYC).", "Together these used 6.0 vCPU-hours.", "Its runs, timed or not, include those on its pure end members."]}}